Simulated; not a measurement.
{"formula": "BaCr2O4", "space_group": "Pmmn", "property": "lattice thermal conductivity", "of": {"temperature_K": 300}, "method": {"name": "the phonons' Boltzmann equation with three-phonon, four-phonon and isotope scattering but none by spins, and wave-like tunnelling between branches, on forces from r²SCAN+U", "program": "The DFT code, phono3py 4.13 and FourPhonon 1.3, with our own scripts for the force constants", "known_error": "In our test of r²SCAN near 300 K on 44 crystals that are bonded in three dimensions, it lay typically 13% above single crystals' measured values and 50% above polycrystals', and one in ten was off by a factor of 2. None of those was a metal or a magnet, or held hydrogen."}, "notes": ["The crystal is taken as perfectly ordered, and any mixing of its elements on one kind of site, as in a solid solution, would usually lower the conductivity, and greatly if their masses differ widely.", "The conductivity is a mean over directions, for the perfect lattice as it is at 0 K, whether or not that survives to this temperature.", "The force constants were fitted to the forces in 50 randomly displaced supercells, with Born charges found by perturbation theory with PBEsol+U, on the crystal as relaxed in that, with a U of 2.8 eV on Cr.", "The strongest bonds set the cubic forces' share, which says little of a loosely held atom.", "The carriers' medians are weighted by the heat that each mode carries, and that of the free path needn't be the product of the other two. These medians follow whichever modes still carry the heat, so more scattering can raise them.", "The carriers' speed along a direction is only its part that way, and the figures that name no direction are of the mean.", "Branches are counted from the lowest at each wavevector.", "The phonons' mesh has 189 wavevectors, and a listed mode's share of the heat is that of all its equivalent wavevectors together. The modes nearest Γ also stand for the longer waves that the mesh misses, so their shares, and those of the lowest frequencies, depend on the mesh.", "Tunnelling between branches is in the conductivity, and is left out of the shares of the heat and of the medians.", "The grains' walls are taken to scatter every phonon. The values by axis within one grain have the bulk crystal's tunnelling.", "An element's sites are numbered in the order in which the structure lists them.", "The heat capacity and the diffusivity too are the vibrations' alone.", "Wavevectors q are in the reciprocal axes of the conventional cell.", "The remaining notes are on the crystal's structure and ground state.", "In our tests on oxides, the gap in r²SCAN with a U missed measured ones by 0.5 eV on average, and was about as often too wide as too narrow.", "r²SCAN+U can choose the wrong magnetic order, or give one to a crystal that really has none."], "caution": "The crystal's structure or ground state is in some doubt; see the notes after the results.", "structure": {"origin_choice": 2, "cell": {"a": 5.926, "b": 12.321, "c": 5.171}, "sites": [["Ba", "2a", 0.25, 0.25, 0.1323], ["Ba", "2b", 0.25, 0.75, 0.4437], ["Cr", "4c", 0, 0, 0], ["Cr", "4e", 0.25, 0.0052, 0.5022], ["O", "4e", 0.25, 0.086, 0.8311], ["O", "4e", 0.25, 0.5803, 0.1685], ["O", "8g", -0.0029, 0.0871, 0.3335]], "relaxed_in": "r²SCAN+U (U = 1 eV on Cr)", "starting_structure": "a measured one from the Crystallography Open Database"}, "values": {"conductivity_W_per_m_K": 15, "conductivity_by_axis_W_per_m_K": {"a": 18, "b": 7.7, "c": 20}, "isotopically_pure_conductivity_W_per_m_K": 16, "conductivity_in_100_nm_grains_W_per_m_K": 11, "conductivity_by_axis_within_one_100_nm_grain_W_per_m_K": {"a": 14, "b": 4.0, "c": 15}, "frequency_below_which_heat_is_carried_in_100_nm_grains_cm-1": {"50%": 176, "90%": 295}, "percent_of_heat_by_the_lowest_three_branches_in_100_nm_grains": 13, "lattice_thermal_diffusivity_mm2_per_s": 6.5, "isochoric_heat_capacity_MJ_per_m3_K": 2.35, "heat_carriers": {"median_free_path_nm": 25, "median_speed_km_per_s": 3.7, "median_lifetime_ps": 6.0, "percent_of_heat_capacity_that_carries_half_the_heat": 4.1}, "heat_carriers_along_the_best_direction": {"median_speed_km_per_s": 3.3, "median_lifetime_ps": 5.4, "percent_of_heat_capacity_that_carries_half_the_heat": 2.9}, "heat_carriers_along_the_worst_direction": {"median_speed_km_per_s": 2.9, "median_lifetime_ps": 20, "percent_of_heat_capacity_that_carries_half_the_heat": 0.2}, "frequency_below_which_heat_is_carried_cm-1": {"50%": 145, "90%": 287}, "percent_of_heat_by_frequency_cm-1": {"0 to 50": 14, "50 to 100": 25, "100 to 150": 13, "150 to 200": 13, "200 to 250": 14, "250 to 300": 15, "300 to 350": 4, "over 350": 2}, "percent_of_heat_by_branch": {"1": 6, "2": 5, "3": 8, "4": 3, "5": 5, "6": 9, "7 to 84": 63}, "modes_that_carry_the_most_heat": [{"branch": 6, "at": "q = (0, 1/3, 0)", "equivalent_wavevectors": 2, "frequency_cm-1": 63, "speed_km_per_s": 6.8, "lifetime_ps": 42, "percent_of_heat": 3.4}, {"branch": 3, "at": "q = (0, 1/3, 1/9)", "equivalent_wavevectors": 4, "frequency_cm-1": 44, "speed_km_per_s": 3.8, "lifetime_ps": 52, "percent_of_heat": 2.0}, {"branch": 6, "at": "q = (0, 1/3, 1/9)", "equivalent_wavevectors": 4, "frequency_cm-1": 69, "speed_km_per_s": 5.7, "lifetime_ps": 21, "percent_of_heat": 1.8}, {"branch": 3, "at": "q = (0, 0, 1/9)", "equivalent_wavevectors": 2, "frequency_cm-1": 46, "speed_km_per_s": 5.6, "lifetime_ps": 45, "percent_of_heat": 1.7}, {"branch": 5, "at": "q = (1/7, 1/3, 0)", "equivalent_wavevectors": 4, "frequency_cm-1": 66, "speed_km_per_s": 5.4, "lifetime_ps": 19, "percent_of_heat": 1.4}, {"branch": 2, "at": "q = (1/7, 0, 0)", "equivalent_wavevectors": 2, "frequency_cm-1": 31, "speed_km_per_s": 3.7, "lifetime_ps": 65, "percent_of_heat": 1.2}, {"branch": 2, "at": "q = (0, 0, 1/9)", "equivalent_wavevectors": 2, "frequency_cm-1": 26, "speed_km_per_s": 3.4, "lifetime_ps": 87, "percent_of_heat": 1.2}, {"branch": 3, "at": "q = (1/7, 1/3, 1/9)", "equivalent_wavevectors": 8, "frequency_cm-1": 53, "speed_km_per_s": 2.9, "lifetime_ps": 27, "percent_of_heat": 1.0}], "heat_capacity_weighted_anharmonic_linewidth_percent_of_frequency": 0.78, "cubic_forces_at_classical_thermal_displacements_percent_of_harmonic": 14, "four_phonon_percent_of_heat_carrying_phonons_scattering": 4, "tunnelling_percent_of_conductivity": 3}, "ground_state": {"method": "r²SCAN+U", "program": "dft", "energy_above_hull_meV_per_atom": 0, "magnetic_order": "antiferromagnetic"}, "notes_on_the_results": {"notes": ["The forces are those of the antiferromagnetic state that was calculated, at 0 K. Its spins then have less symmetry than the crystal, so the fit averages the force constants over their domains, and misses the harmonic forces by 1.4%. Heat that the spins carry is left out, and so is their scattering of phonons. That scattering would lower the lattice's part, above all where the spins are disordered. In our test at 300 K, MnF₂, MnO and MnTe, and NiO and Fe₂O₃ with a U, came out at 0.7 to 1.4 times their measured conductivities, but Cr₂O₃ at 3.4 times.", "The conductivity would be 4% higher without four-phonon scattering, and 1% higher in the relaxation-time approximation.", "Our own correction for the longest sound waves, which phono3py's mesh samples poorly, gives 8% of the conductivity.", "Tunnelling isn't calculated again for the mean values without four-phonon scattering, with one isotope of each element and in grains, but is held at 0.40 W/(m K).", "By the fitted force constants, the lowest optical mode at Γ is 37 cm⁻¹, moving the atoms mostly along a, with 63% of its kinetic energy on Cr (33% on Cr1 and 30% on Cr2) and 37% on O (15% on O3 and 11% on O2); and the lowest mode of the waves that double the cell, at q = (0, 1/2, 0), is 23 cm⁻¹, moving the atoms mostly along a, with 40% of its kinetic energy on Cr (20% on Cr1 and 20% on Cr2), 35% on Ba (19% on Ba2 and 17% on Ba1) and 24% on O (11% on O3). Under 40 cm⁻¹ the fit can be off by tens of cm⁻¹, and can hide a weak instability.", "A separate calculation of its harmonic spectrum, by frozen waves, found no imaginary mode at its own wavevectors.", "The remaining notes are on the crystal's structure and ground state.", "In its magnetic order, a distortion shifts atoms by up to 0.05 Å, which is averaged out in the structure that is given."]}, "run_times": {"this_property": ["Drawing of randomly displaced supercells: 2 s on 4 vCPUs (AMD EPYC).", "r²SCAN+U single point, 54 runs (spin-polarised): from 14 s (84 atoms, 2 k-points) to 2.2 min (140 atoms, 6 k-points) on 16 vCPUs, summing to 34 min.", "PBEsol+U single point (28 atoms, 24 k-points, spin-polarised): 34 s on 4 vCPUs (AMD EPYC).", "PBEsol+U single point (28 atoms, 120 k-points, spin-polarised): 38 s on 16 vCPUs (AMD EPYC).", "PBEsol+U relaxation (28 atoms, 24 k-points, spin-polarised, 6 steps): 24 s on 16 vCPUs (AMD EPYC).", "PBEsol+U single point with band energies, 2 runs (28 atoms, 120 k-points, spin-polarised): 48 s (bands at 25 k-points) and 89 s (bands at 77 k-points) on 16 vCPUs (AMD EPYC).", "PBEsol+U DFPT permittivity and Born charges with their ground state (28 atoms, 48 k-points, 192-point k-mesh for the field's response in a reduced basis, spin-polarised): 11 min on 16 vCPUs (AMD EPYC).", "phono3py and FourPhonon, phonon Boltzmann transport with three-phonon scattering and randomly sampled four-phonon processes, after a fit of force constants to given forces (28 atoms, 189 three-phonon q-points): 8.6 min on 16 vCPUs (Intel Xeon).", "Together these used 15 vCPU-hours."]}}